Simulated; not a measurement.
{"formula": "In3AlSb4", "space_group": "P-43m", "property": "point defect", "of": {"defect": "Sn on In's site"}, "method": {"name": "HSE06 supercell at one k-point, with the atoms held where r²SCAN+rVV10 left them after a search in PBEsol, and corrected for its size", "program": "VASP 6.6.1, with our DFT code for the band gap and the permittivities, and pydefect 0.10.1 for the correction", "known_error": "Twenty donors' levels were 0.13 eV from measured ones on average, but the eight deeper than 0.1 eV were 0.3 off and the worst 1.2."}, "notes": ["Charges from +1 to −1 were calculated, in a supercell of 48 atoms whose images lie 11.1 Å apart. There, at one mean-value k-point, away from Γ, VASP relaxed nine defect structures with PBEsol, and then, with r²SCAN+rVV10, the best at each charge that the defect held. A relaxation stops, often at its first step in the second functional, once it is predicted to gain under 4 meV more in the first or 8 meV in the second, and that gain is counted. One that runs out of steps may have up to 50 meV left. The size correction (after Kumagai and Oba) uses a static permittivity of 15.2.", "A DX centre isn't ruled out, since the search has missed that deep state of charge −1 in other such donors. Only the nearest neighbours are listed, so longer bonds may be left out.", "A shallow level's depth isn't the hybrid's own, since the model takes its mass and permittivity from the study in r²SCAN.", "The remaining notes are on the crystal's structure and ground state.", "Without spin–orbit coupling, a narrow gap in r²SCAN+rVV10 of a compound of Sb, Te, Hg or Tl can be too wide as well as too narrow.", "With spin–orbit coupling a gap in r²SCAN+rVV10 is usually too narrow, so it needn't be nearer the real one than the gap without."], "structure": {"cell": {"a": 6.427}, "sites": [["In", "3c", 0, 0.5, 0.5], ["Al", "1a", 0, 0, 0], ["Sb", "4e", 0.2415, 0.2415, 0.2415]], "relaxed_in": "r²SCAN+rVV10", "starting_structure": "an ordered model of a disordered alloy, made by putting other elements into a structure from the Materials Project or the Crystallography Open Database and relaxing it with the learned potential PET-OMat"}, "values": {"host_band_gap_eV": 0.84, "stable_charges": [1, 0], "transition_levels": [{"charges": "+1/0", "above_valence_band_eV": 0.84, "below_conduction_band_eV": 0.0, "kind": "shallow donor"}]}, "ground_state": {"method": "r²SCAN+rVV10", "program": "our DFT code", "energy_above_hull_meV_per_atom": 6, "magnetic_order": "none"}, "notes_on_the_results": {"notes": ["VASP then ran HSE06 on two of the defect's structures and on the perfect cell, with the atoms held. Those are the states that were stable in r²SCAN or might become so, and the hybrid hasn't tested any other charge. The valence-band top is the perfect cell's highest level, moved by r²SCAN's step from its k-point to the true top, and the gap of 0.8 eV is HSE06's by our DFT code. These values leave out spin–orbit coupling, which narrows the ground state's gap by 0.21 eV.", "As the Fermi level rises through the gap, the defect's charge goes from +1 to 0. (+1/0) is shallow: no deeper state of its electron was found, and a hydrogen-like model with a calculated band mass of 0.066 free-electron masses binds it by under 0.01 eV. No negative state was found to be stable in the gap.", "Counting from the valence-band top, the study from r²SCAN+rVV10's energies, in the same gap, has (+1/0) shallow, under 0.01 eV from the conduction-band bottom by a hydrogen-like model.", "At a charge of +1, it has 4 Sb at 2.83 Å, where In had 4 Sb at 2.82 Å.", "The remaining notes are on the crystal's structure and ground state.", "Another structure of this formula, one built by analogy with a form of In₃GaSb₄, in space group I-42m, lies 5 meV per atom below the crystal."]}, "run_times": {"this_property": ["Our DFT code, r²SCAN single point, 2 runs (8 atoms): 11 s (32 k-points) and 18 s (128 k-points) on 4 vCPUs (Intel Xeon).", "Our DFT code, r²SCAN single point with band energies, 3 runs (8 atoms, 5×5×5 k-mesh): from 14 s (bands at 4 k-points) to 20 s (bands at 36 k-points) on 4 vCPUs (Intel Xeon), summing to 49 s.", "Our DFT code, HSE06 single point with band energies (8 atoms, 54 k-points, bands at 2 k-points): 29 s on 16 vCPUs (AMD EPYC).", "Our DFT code, r²SCAN DFPT Γ-point phonons, permittivity and Born charges with their ground state (8 atoms, 128 k-points, 128-point k-mesh for the density and further k-points of its own for the field's response): 39 s on 16 vCPUs (AMD EPYC).", "pydefect, finite-size charge corrections, 9 runs: 2 s each on 4 vCPUs (Intel Xeon), summing to 18 s.", "Its runs, timed or not, include those on the perfect crystal, and the semilocal search for the defect's structures."]}}